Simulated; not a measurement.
{"formula": "La4NiGe3", "space_group": "Pmm2", "property": "plasma frequency and Fermi velocity", "method": {"name": "r²SCAN", "program": "The DFT code and BoltzTraP2 26.3.1", "known_error": "In our tests on 28 metals, its plasma frequencies missed the measured ones by 13% in the median and were mostly too high, most of all in the magnets Fe and FeSn, at 1.7 and 2.6 times the measured."}, "notes": ["BoltzTraP2 interpolated the bands from 4263 irreducible k-points. The sums over the Fermi surface are at 300 K, without spin–orbit coupling. The plasma frequency is Drude's, unscreened. All electrons are taken to have one mean free path λ, which isn't calculated. Correlations that make electrons heavier are left out.", "These are the figures of the magnetic order that is given, and can change much with that order."], "caution": "The crystal's structure or ground state is in some doubt; see the notes after the results.", "structure": {"cell": {"a": 4.195, "b": 4.447, "c": 11.256}, "sites": [["La", "1a", 0, 0, 0], ["La", "1b", 0, 0.5, 0.4866], ["La", "1c", 0.5, 0, 0.7107], ["La", "1d", 0.5, 0.5, 0.2181], ["Ni", "1a", 0, 0, 0.2947], ["Ge", "1b", 0, 0.5, 0.7781], ["Ge", "1c", 0.5, 0, 0.4139], ["Ge", "1d", 0.5, 0.5, 0.9297]], "relaxed_in": "r²SCAN", "starting_structure": "a calculated one from the Alexandria database"}, "values": {"plasma_frequency_eV": 1.86, "rms_fermi_velocity_1e5_m_per_s": 2.11, "resistivity_times_mean_free_path_1e-16_ohm_m2": 33.0, "lowest_plasma_frequency_eV": 0.53, "highest_plasma_frequency_eV": 2.61, "resistivity_times_mean_free_path_along_best_axis_1e-16_ohm_m2": 17.6, "resistivity_times_mean_free_path_along_worst_axis_1e-16_ohm_m2": 266}, "ground_state": {"method": "r²SCAN", "program": "dft", "energy_above_hull_meV_per_atom": 128, "magnetic_order": "antiferromagnetic", "kind_of_order_is_decided_in_this_method": false}, "notes_on_the_results": {"notes": ["The plasma frequency is 2.61 eV along a, 1.82 along b and 0.53 along c, with a root mean square of 1.86. On their own k-mesh, these sums have 0.78 states per eV and atom at the Fermi level.", "The resistivity times λ is 17.6 × 10⁻¹⁶ Ω m² along a, 32.8 along b and 266 along c, with a harmonic mean of 33.0.", "The remaining notes are on the crystal's structure and ground state.", "The magnetic order is undecided, since the lowest states are too close to rank with confidence. DFT often gives a metal weak moments that the real one lacks, so this one's may not be real."]}, "run_times": {"this_property": ["r²SCAN single point with band energies, 21 runs (16 atoms, 252 k-points, spin-polarised): from 71 s (bands at 108 k-points) to 7.9 min (bands at 320 k-points) on 16 vCPUs, summing to 82 min.", "BoltzTraP2, band interpolation and Boltzmann transport, 5 runs (16 atoms, 20 bands): from 4 s (55 irreducible k-points) to 18 s (1,624 irreducible k-points) on 4 vCPUs (AMD EPYC), summing to 37 s.", "BoltzTraP2, band interpolation and Boltzmann transport (16 atoms, 20 bands, 4,263 irreducible k-points): 89 s on 32 vCPUs (AMD EPYC).", "Together these used 23 vCPU-hours."]}}